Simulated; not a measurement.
{"step": "BHOC(CH3)(CHC(CH3)(O))* → BOC(CH3)(CHC(CH3)(O))* + H*", "face": "Mo(321)", "about": "Part of a network of reactions for the thermal atomic layer deposition of Mo on itself. The slab was cut from the crystal at rev-vdW-DF2's lattice (a = 3.149 Å), and is 8.2 Å thick, with its lowest 45% of atoms held. It has narrow (110) terraces, between close-packed steps. In rev-vdW-DF2's tests of this slab with Cl, CO and an adatom, a finer k-mesh than the energies' moved an energy of adsorption by up to 0.02 eV (0.9%), a wider cell (where the site was the same) by 0.010 eV (0.5%), and more held layers by 0.007 eV (0.4%), where the percentages are of those energies' mean size.", "method": "Plane-wave PAW DFT in our DFT code. rev-vdW-DF2 made the structures and vibrations, from starts that learned potentials proposed, and r²SCAN+rVV10, optB88-vdW and RPBE are single points on those structures. optB88-vdW is close kin to rev-vdW-DF2, so their agreement shows little, and RPBE has no dispersion, so it binds large fragments too weakly. A star marks what is adsorbed. Each fragment is alone in its cell on a clean face, where a film that grows is crowded and rough. Energies are electronic, with no zero-point energy unless they say so. The slab is Mo66, with its lowest 30 atoms held, in a cell of 1.11 nm² by 25 Å, with a dipole correction. Its k-mesh is 2×2 shifted for structures and 3×3 for energies, which are extrapolated from a Gaussian smearing of 0.2 eV. Each energy had a search for lower electronic states. rev-vdW-DF2's also tested for a magnet, and the other methods have spin only where it found one. Wavenumbers are with the slab held still, so by the reduced mass the stretch of a bond to one of its atoms is too low, by up to about half where that atom is much the lighter. Reactants and products are each at their lowest found, and apart, from runs that aren't among those timed here. Atoms count as bonded within 1.22 times the sum of their covalent radii plus 0.1 Å, and hollows of different stacking aren't told apart.", "search": "The learned potential PET-MAD began 18 scans and 40 guesses with the bonds half made, and refined the lowest, which it also tried at 24 other places. Another learned potential climbed from 32 copies of the lowest tops. DFT tried 3 of the lowest paths, and a lower one may exist. Moves between sites and conformers are taken to be faster than the step. One calculator jumped between all these structures, which is the likely cause of any warning on its trajectory's energy.", "known_errors": ["Against 15 barriers of small molecules on Ru, Rh, Ir and NiAl, derived from measurements (three are those of functionals that match molecular beams, one of them RPBE), the mean absolute error was 0.41 eV (46% of the mean size) in rev-vdW-DF2, 0.50 (55%) in r²SCAN+rVV10, 0.35 (39%) in optB88-vdW and 0.16 (18%) in RPBE. On average rev-vdW-DF2 put the 7 from the gas 0.56 eV (77%) too low, the 5 splittings on the surface 0.29 eV (31%) too low and the 3 recombinations 0.28 eV (22%) too high. In rev-vdW-DF2, 29 differences between them of over 0.2 eV (0.87 on average) were 58% off, and 86% had the right sign. So rev-vdW-DF2 missed our pass mark (0.2 eV and 25%, with differences under 50% off and 85% right in sign). RPBE met it. Trends between faces are barely tested. No measured case had a halogen, a precursor or a large ligand, or was on Mo or a silicide.", "A random 162 steps were searched again on PET-MAD alone, about three times as hard and from another seed. In rev-vdW-DF2 its top was over 0.1 eV lower (about 14% of a typical barrier) in 24, and that much higher in 11. Only 10 of the lower ones were converged saddles that lead to the products, and those were at most 0.5 eV lower.", "As a test of the program alone, VASP made r²SCAN+rVV10 single points on the same structures for 1099 steps of smaller fragments without spin. Its barriers differed from our DFT code's by a mean 0.004 eV (0.6% of their mean size), and by at most 0.03."], "outcome": "The top is a saddle that was converged on DFT's forces, with a negative curvature along its mode. DFT relaxations from its two sides gave the structures before and after it. Those could stop at 0.05 eV/Å, so either may be a shelf and no true minimum.", "top_above_the_reactants_eV": {"rev-vdW-DF2": 0.2, "r²SCAN+rVV10": 0.2, "optB88-vdW": 0.23, "RPBE": 0.21, "range": "0.03 eV, 14% of their mean size (0.03 eV without RPBE)"}, "reaction_energy_eV": {"rev-vdW-DF2": -0.21, "r²SCAN+rVV10": -0.24, "optB88-vdW": -0.24, "RPBE": -0.11, "range": "0.13 eV, 65% of their mean size (0.03 eV without RPBE)", "signs": "agree"}, "rates": {"about": "By transition-state theory, at kT/h over the highest in free energy of the top and the two sides, with no tunnelling, diffusion or count of equivalent paths. Where two fragments meet, a constant is per site, and is to be multiplied by both coverages. The adsorbate's atoms vibrate harmonically on a rigid slab, with imaginary modes and those under 50 cm⁻¹ raised to that, which understates the entropy of what is loosely bound.", "°C": [200, 300, 400], "forward": {"rev-vdW-DF2_zero_point_change_to_the_top_eV": -0.1, "rev-vdW-DF2_prefactor_over_the_top_at_300_°C_per_s": "1.0e+13", "log10_rate_constant_per_s": {"rev-vdW-DF2": [11.8, 12.1, 12.3], "r²SCAN+rVV10": [11.9, 12.1, 12.3], "optB88-vdW": [11.5, 11.9, 12.1], "RPBE": [11.8, 12.1, 12.3], "range": [0.4, 0.2, 0.2], "range_without_RPBE": [0.4, 0.2, 0.2]}}, "backward": {"rev-vdW-DF2_zero_point_change_to_the_top_eV": -0.06, "rev-vdW-DF2_prefactor_over_the_top_at_300_°C_per_s": "1.2e+13", "log10_rate_constant_per_s": {"rev-vdW-DF2": [9.1, 9.9, 10.4], "r²SCAN+rVV10": [8.9, 9.7, 10.2], "optB88-vdW": [8.6, 9.4, 10.0], "RPBE": [10.2, 10.8, 11.2], "range": [1.6, 1.4, 1.2], "range_without_RPBE": [0.5, 0.5, 0.4]}}}, "in_rev-vdW-DF2": {"apart": {"BHOC(CH3)(CHC(CH3)(O))*": "B to 4 Mo; H to 1 Mo; O to 1 Mo (×2); C to 2 Mo (×2); C to 1 Mo", "BOC(CH3)(CHC(CH3)(O))*": "B to 4 Mo; O to 1 Mo; C to 1 Mo (×3); O to 2 Mo", "H*": "H to 2 Mo"}, "along_the_path": {"before": {"eV_against_the_top_on_the_structures_mesh": -0.19, "parting_B1–H2_Å": 1.34, "bonded": "B to 4 Mo; H to 1 Mo; O to 1 Mo (×2); C to 2 Mo (×2); C to 1 Mo"}, "top": {"eV_against_the_top_on_the_structures_mesh": 0.0, "parting_B1–H2_Å": 1.79, "bonded": "B to 4 Mo; H to 1 Mo; O to 1 Mo (×2); C to 2 Mo (×2); C to 1 Mo"}, "after": {"eV_against_the_top_on_the_structures_mesh": -0.19, "parting_B1–H2_Å": 2.61, "bonded": "B to 4 Mo; H to 3 Mo; O to 1 Mo (×2); C to 2 Mo (×2); C to 1 Mo"}}, "at_the_top": {"bonds_to_the_slab_Å": {"B1–Mo(s)": [2.24, 2.25, 2.51, 2.53], "H2–Mo(s)": [1.85], "O3–Mo(s)": [2.35], "C4–Mo(s)": [2.39, 2.42], "C9–Mo(s)": [2.23], "C11–Mo(s)": [2.39, 2.53], "O16–Mo(s)": [1.97]}, "own_bonds_Å": {"B1–O3": 1.44, "O3–C4": 1.45, "C4–C5": 1.52, "C4–C9": 1.46, "C9–C11": 1.43, "C11–C12": 1.51, "C11–O16": 1.38}, "bader_charge_e": -1.77, "bader_charges_e": {"B1": 0.32, "O3": -1.28, "C4": 0.15, "C5": 0.03, "C9": -0.17, "C11": 0.38, "C12": 0.03, "O16": -1.04}, "work_function_eV": {"clean": 4.45, "with_it": 4.14}, "d_band_centre_of_the_bonded_atoms_when_clean_eV": -0.19, "largest_move_of_a_slab_atom_Å": 0.19, "wavenumbers_cm-1": "594i 76 105 135 154 158 180 204 266 282 302 325 339 386 388 448 497 514 523 545 561 703 779 790 914 950 973 988 1025 1044 1142 1218 1252 1345 1355 1366 1404 1422 1428 1435 1451 2879 2914 2943 2993 3021 3023 3081", "structure_Å": "B1 0.00 0.00 0.34; H2 0.88 1.49 0.78; O3 -0.37 -0.61 1.59; C4 -1.75 -0.82 1.96; C5 -1.75 -1.88 3.05; H6 -2.77 -2.15 3.36; H7 -1.26 -2.81 2.71; H8 -1.19 -1.51 3.92; C9 -2.57 0.38 2.04; H10 -2.08 1.34 1.83; C11 -3.99 0.42 2.18; C12 -4.82 -0.60 2.93; H13 -4.60 -1.63 2.63; H14 -5.89 -0.41 2.74; H15 -4.64 -0.50 4.02; O16 -4.59 1.65 2.04; Mo(s) 0.85 -1.54 -1.44; Mo(s) -1.23 0.33 -1.51; Mo(s) 1.79 0.85 -0.70; Mo(s) -1.15 -2.25 0.10; Mo(s) -3.23 -0.51 0.11; Mo(s) -5.14 1.44 0.17"}}, "run_times": ["a search for a fragment's poses with the learned potential PET-MAD (82 atoms): 575 s on 16 vCPUs (Intel Xeon).", "a search for a step's saddles with the learned potential PET-MAD (82 atoms): 520 s on 16 vCPUs (Intel Xeon).", "rev-vdW-DF2 search for a saddle and its ends in our DFT code, with the learned potential PET-MAD choosing the steps (82 atoms): 1,310 s on 16 vCPUs (Intel Xeon).", "rev-vdW-DF2 relaxation of a slab in our DFT code (66 atoms): 29 s on 16 vCPUs (AMD EPYC).", "rev-vdW-DF2 single point on a slab in our DFT code, with a search for lower electronic states, 3 runs (66 to 82 atoms): 16 to 364 s each on 16 vCPUs (AMD EPYC).", "r²SCAN+rVV10 single point on a slab in our DFT code, with a search for lower electronic states, 2 runs (66 to 82 atoms): 117 to 147 s each on 16 vCPUs (AMD EPYC).", "optB88-vdW single point on a slab in our DFT code, with a search for lower electronic states, 2 runs (66 to 82 atoms): 36 to 96 s each on 16 vCPUs (AMD EPYC, Intel Xeon).", "RPBE single point on a slab in our DFT code, with a search for lower electronic states, 2 runs (66 to 82 atoms): 34 to 59 s each on 16 vCPUs (AMD EPYC).", "searches for saddles and their ends with a learned potential, and not DFT (82 atoms): 31 s on one shared H100.", "rev-vdW-DF2 force constants of an adsorbate by finite differences in our DFT code, 3 runs (82 atoms): 478 to 550 s each on 16 vCPUs (AMD EPYC)."]}